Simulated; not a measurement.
{"formula": "BaMoO3(SeO3)", "space_group": "P2_1/c", "property": "large polarons", "method": {"name": "r²SCAN, by Fröhlich's model and Feynman's solution of it, from the band masses, the Born charges and the vibrations at Γ", "program": "dft", "known_error": "In our tests on six simple semiconductors and halides, the electrons' coupling lay within 20% of the value that follows from measurements in five (listed by Devreese, arXiv:cond-mat/0004497) and was half of it in CuCl (whose measured phonon we took from memory), and holes, edges of d or f bands and compounds of Pb, Bi or Po weren't tested."}, "notes": ["Spin–orbit coupling is left out. Where an edge is made of the levels of Se, other than s levels, it can change that carrier's mass severalfold, and the other values change with the mass.", "Masses are in electron masses, at the polar phonons' energy from each band edge, and α is the Fröhlich coupling. The model leaves out short-range forces, which can trap a carrier whatever its α.", "Here k is in the reciprocal vectors of the cell that is given.", "The remaining notes are on the crystal's structure and ground state.", "In a wide-gap oxide of Ti, V, Nb, Ta, Mo or W, the gap in r²SCAN is typically 0 to 15% below the measured edge of absorption, by our tests."], "values": {"electron_frohlich_coupling": 6.56, "electron_polaron_binding_meV": null, "electron_polaron_mass_m_e": null, "hole_frohlich_coupling": 8.84, "hole_polaron_binding_meV": null, "hole_polaron_mass_m_e": null, "mean_longitudinal_polar_phonon_meV": 42}, "structure": {"cell": {"a": 6.274, "b": 10.217, "c": 8.399, "beta": 95.21}, "sites": [["Ba", "4e", 0.2335, 0.1906, 0.0124], ["Mo", "4e", 0.2731, 0.5793, 0.2319], ["Se", "4e", 0.2084, 0.6025, 0.8243], ["O", "4e", 0.0611, 0.0173, 0.2254], ["O", "4e", 0.0834, 0.7388, 0.7409], ["O", "4e", 0.1058, 0.6137, 0.0043], ["O", "4e", 0.3114, 0.088, 0.6982], ["O", "4e", 0.3163, 0.5894, 0.4414], ["O", "4e", 0.4927, 0.153, 0.3258]], "relaxed_in": "r²SCAN", "starting_structure": "a calculated one from the Materials Project"}, "ground_state": {"method": "r²SCAN", "program": "dft", "energy_above_hull_meV_per_atom": 0, "magnetic_order": "none"}, "notes_on_the_results": {"notes": ["ε∞ is 3.75 and ε₀ is 12.8, and 1/ε∞ − 1/ε₀, as a mean over directions, is 0.189. The longitudinal polar modes that screen most lie between 14 and 110 meV. One mean stands for them only roughly.", "Electrons, at Γ: the conductivity mass is 3.0, and α uses ⟨√m⟩² = 3.1. Summed over the polar modes, α is 6.56, and with a mean phonon of 42 meV the length √(ħ/2mω) is 5.4 Å. The polaron is bound by 311 meV, and its mass is 38. With the band's anisotropy, the coupling adds to the polaron's mass, to first order, as α = 7.39 would in a round band. By direction and band, the masses run from about 1.8 to 7.2 or more, so one mass stands for them only roughly. The polaron's binding and mass count as no value, since so strongly coupled a carrier may well trap itself and hop, which a large polaron's model doesn't describe.", "Holes, at the zone-boundary point k = (0.5, 0.5, −0.5): the conductivity mass is 4.4, and α uses ⟨√m⟩² = 6.1, over 2 bands. Summed over the polar modes, α is 8.84, and with a mean phonon of 43 meV the length √(ħ/2mω) is 3.8 Å. The polaron is bound by 484 meV, and its mass is 590. With the band's anisotropy, the coupling adds to the polaron's mass, to first order, as α = 13.58 would in a round band. The bands' mixing, which is left out, would make the polaron heavier. By direction and band, the masses run from about 1.9 to 57 or more, so one mass stands for them only roughly. The polaron's binding and mass count as no value, since so strongly coupled a carrier may well trap itself and hop, which a large polaron's model doesn't describe. Many carriers would lie further from the edge than the band was followed, so the conductivity mass and the polaron's mass are rough.", "Each band within 0.12 eV of an edge is calculated out to 0.4 Å⁻¹ from it, and interpolated smoothly between the calculated directions. The conductivity mass is from the carriers' mean squared speed in those bands, by Boltzmann's weights. Their kT is set to two fifths of the phonons' energy, so that a parabolic band's current would be carried at that energy.", "For the coupling and the range of masses, a band is taken as a parabola in each direction, which understates α and the polaron's mass where it flattens further out. Where it doesn't reach the phonons' energy, the parabola is fitted where it comes nearest to that, and is rough. In the coupling, a split-off band counts by its Boltzmann factor at 300 K, or is left out if it's over 0.04 eV away and flat in some direction. A polaron's mass is the conductivity mass times the factor that Feynman's whole solution gives for the ellipsoid that best fits its band."]}, "run_times": {"this_property": ["r²SCAN DFPT Γ-point phonons, permittivity and Born charges with their ground state (36 atoms, 24 k-points, further k-points of its own for the field's response): 2.3 min on 16 vCPUs (AMD EPYC).", "r²SCAN single point with band energies, 2 runs (36 atoms, 24 k-points, bands at 105 k-points): 42 to 45 s each on 16 vCPUs (AMD EPYC).", "Together these used 60 vCPU-minutes."]}}